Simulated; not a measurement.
{"formula": "Ca4Si2O7F2", "space_group": "P2_1/c", "property": "point defect", "of": {"defect": "S on F's site", "site": ["F", "4e", 0.4274, 0.505, 0.6003]}, "method": {"name": "r²SCAN supercell at one k-point, searched from several starting structures in PBEsol, relaxed in VASP, given its energies by single points in our DFT code, corrected for its size, and set against HSE06's band edges", "program": "VASP 6.6.1 for the supercells' structures, with our DFT code for their energies, our DFT code for the band edges and the permittivity, and pydefect 0.10.1 for the correction", "known_error": "Twenty-four acceptors' levels were 0.26 eV from measured ones on average, and mostly too deep; formation energies were 0.5 eV off for Schottky and Frenkel pairs, nearly all in halides, and a like calculation of neutral oxygen vacancies was 0.8 eV off. All those tests but the oxygen vacancies' had VASP's energies for the supercells, and not our DFT code's. The cells weren't relaxed again in our DFT code, which would usually change the energies only slightly. A capture's relaxation and emission peak are more sensitive to that."}, "notes": ["The remaining notes are on the crystal's structure and ground state.", "The gap in r²SCAN is typically 20 to 30% too narrow, by our tests."], "caution": "Some of these results are doubtful; see the notes after them.", "structure": {"cell": {"a": 7.524, "b": 10.527, "c": 10.88, "beta": 109.5}, "sites": [["Ca", "4e", 0.0296, 0.0847, 0.3159], ["Ca", "4e", 0.1639, 0.6326, 0.586], ["Ca", "4e", 0.3298, 0.1351, 0.9239], ["Ca", "4e", 0.4703, 0.5964, 0.2007], ["Si", "4e", 0.227, 0.194, 0.6326], ["Si", "4e", 0.3477, 0.6918, 0.8778], ["O", "4e", 0.0887, 0.2358, 0.4904], ["O", "4e", 0.2184, 0.0467, 0.67], ["O", "4e", 0.2291, 0.2187, 0.2559], ["O", "4e", 0.2209, 0.7195, 0.2599], ["O", "4e", 0.3024, 0.5447, 0.8374], ["O", "4e", 0.3612, 0.7324, 0.0242], ["O", "4e", 0.4363, 0.2292, 0.6209], ["F", "4e", 0.0748, -0.0005, 0.8968], ["F", "4e", 0.4274, 0.505, 0.6003]], "relaxed_in": "r²SCAN", "starting_structure": "a measured one from the Crystallography Open Database"}, "values": {"host_band_gap_eV": 6.45, "stable_charges": [3, 2, 1, 0, -1], "transition_levels": [{"charges": "+3/+2", "above_valence_band_eV": null, "below_conduction_band_eV": null}, {"charges": "+2/+1", "above_valence_band_eV": 1.47, "below_conduction_band_eV": 4.98}, {"charges": "+1/0", "above_valence_band_eV": 2.12, "below_conduction_band_eV": 4.33}, {"charges": "0/-1", "above_valence_band_eV": 2.2, "below_conduction_band_eV": 4.25}], "formation_energy_with_fermi_level_at_valence_band_top_eV": {"+3": null, "+2": -0.72, "+1": null, "0": 2.87, "-1": 5.07}, "formation_energy_with_fermi_level_in_mid_gap_eV": 1.84, "growth_for_these_energies": {"favours_the_defect": "most", "chemical_potentials_from_elements_at_0_K_eV": {"S": -0.36, "F": -4.19}, "in_equilibrium_with": ["solid CaSiO₃ from the Materials Project", "solid CaS from the Materials Project", "solid CaSO₄ from the Materials Project"]}, "unpaired_electrons": {"+3": null, "+2": 1, "+1": null, "0": 1, "-1": 0}, "capture_of_a_carrier": {"charge_before": 0, "captures": "electron", "zero_phonon_line_eV": 4.25, "relaxation_energy_eV": null, "mean_phonon_energy_meV": null, "huang_rhys_factor": null, "classical_barrier_to_nonradiative_capture_eV": null, "emission_peak_if_radiative_eV": null, "emission_width_at_300_K_eV": null}}, "ground_state": {"method": "r²SCAN", "program": "our DFT code", "energy_above_hull_meV_per_atom": 0, "magnetic_order": "none"}, "notes_on_the_results": {"notes": ["Charges from +3 to −1 were calculated, in a supercell of 120 atoms whose images lie 11.0 Å apart. There, at one mean-value k-point, away from Γ, VASP relaxed 16 defect structures with PBEsol, and then, with r²SCAN, the best at each charge that the defect held. A relaxation stops, often at its first step in the second functional, once it is predicted to gain under 4 meV more in the first or 8 meV in the second, and that gain is counted. One that runs out of steps may have up to 50 meV left. The size correction (after Kumagai and Oba) uses a static permittivity of 7.8 to 9.0 by axis. Of two sites it is on the one that is lowest at a charge of −1, by 0.16 eV in PBEsol. Its other charges were started only there, and on another site its levels may differ.", "Aligned by the mean electrostatic potential, HSE06's valence-band top lies 0.79 eV below r²SCAN's, and its conduction-band bottom 0.30 eV above r²SCAN's, whose gap is 5.36 eV with the supercell's settings. Unless it is said below, a deep level stays put while those edges move, so its depth changes by that edge's shift.", "The formation energies and levels are from single points in our DFT code with r²SCAN, at the same k-point, on the structures that VASP relaxed: the perfect cell's and the defect's at charges of +3, +2, +1, 0 and −1. The elements' energies are our DFT code's too, as the chemical potentials are. The structures, the spins, the orbitals that decide which states count and the relaxation that follows a capture are VASP's. So are r²SCAN's own gap and band edges above, and the energy by which the perfect crystal traps a carrier, which therefore compares only roughly with the energies here.", "At a charge of −1, it has 4 Ca at 2.57 to 2.61 Å, where F had 4 Ca at 2.30 to 2.37 Å and 1 F at 2.75 Å (of which 1 F is now 3.15 Å away), and lies 0.3 Å off the site. At a charge of 0, with one unpaired electron and 72% of the atoms' spin on one S, it has 4 Ca at 2.66 to 2.70 Å, 3 O at 2.99 to 3.22 Å and 1 F at 3.09 Å, where F had 4 Ca at 2.30 to 2.37 Å, 1 F at 2.75 Å and 2 O at 2.88 to 2.91 Å, and lies 0.3 Å off the site, and one Ca atom has moved 0.7 Å away from the defect's site. At a charge of +1, it has 1 O at 1.75 Å, where F had 4 Ca at 2.30 to 2.37 Å and 1 F at 2.75 Å (of which 4 Ca are now 2.64 to 2.99 Å away and 1 F is now 3.17 Å away), and lies 0.8 Å off the site, and 2 Ca atoms have moved 0.7 to 0.8 Å away from the defect's site. At a charge of +2, with one unpaired electron and 88% of the atoms' spin on one S and one O, it has 1 O at 1.70 Å, where F had 4 Ca at 2.30 to 2.37 Å and 1 F at 2.75 Å (of which 4 Ca are now 2.73 to 4.03 Å away and 1 F is now 4.32 Å away), and lies 1.9 Å off the site, and one Ca atom has moved 1.5 Å away from the defect's site. At a charge of +3, it has 2 O at 1.61 to 1.68 Å and 1 Ca at 2.53 Å, where F had 4 Ca at 2.30 to 2.37 Å and 1 F at 2.75 Å (of which 3 Ca are now 2.71 to 3.81 Å away and 1 F is now 3.18 Å away), and lies 1.7 Å off the site, and one O atom has moved 0.9 Å towards the defect's site.", "At a charge of 0 the defect can capture an electron from the conduction-band bottom, which frees 4.25 eV. The energy that the atoms then give to phonons is too sensitive to the small forces that were left on the initial structure, so it isn't given, and nor is what follows from it. Any error in HSE06's gap passes into these energies.", "That near the valence-band top, and at so high a charge, (+3/+2) may not lie in the gap at all, given the error of the correction for the cell's size.", "F₂ and O₂ are taken as no richer than at 1000 K and 1 bar, and all else is at 0 K. With the Fermi level near enough to the valence-band top, or less than 1.38 eV below the conduction-band bottom, its energy is below zero, so it would form until it had pushed the Fermi level back.", "The size correction reaches 2.0 eV, so the energy at a charge of +3 is less sure. The level (+3/+2) lies inside r²SCAN's own valence band, and would leave the gap if it moved with that edge to HSE06's. By this method, the last hole at a charge of +3 is bound hardly more deeply, if at all, than one that traps itself in the perfect crystal, which gains 1.17 eV with its self-interaction avoided. So it may belong or pass to the host, and that charge may not be stable. The charge 0 is stable by only 0.04 eV, which is within this method's error, so it may not be stable at all. Only the nearest neighbours are listed, so longer bonds may be left out. HSE06 often makes so wide a gap too narrow, by a few tenths of an eV or, in the widest, by over 2 eV, so levels may lie further from one edge or both than is given, and one just inside the true gap may be missed. The edges' error also passes into the formation energies of charged states, and of those with a shallow or localised carrier.", "With two or more holes, this defect may have a lower structure than the search found, since the atoms around it can then bond or move in more ways than were tried. So the values that this is likeliest to change aren't given, and the others are for the structures that were found."]}, "run_times": {"this_property": ["Our DFT code, r²SCAN single point (60 atoms, 20 k-points): 13 s on 16 vCPUs (AMD EPYC).", "Our DFT code, HSE06 single point with band energies (60 atoms, 6 k-points, bands at 1 k-point): 3.2 min on 32 vCPUs (AMD EPYC).", "Our DFT code, r²SCAN single point with band energies (60 atoms, 24 k-points, bands at 4 k-points): 23 s on 16 vCPUs (AMD EPYC).", "Our DFT code, r²SCAN DFPT Γ-point phonons, permittivity and Born charges with their ground state (60 atoms, 20 k-points, further k-points of its own for the field's response): 6.3 min on 16 vCPUs (AMD EPYC).", "pydefect, finite-size charge corrections, 19 runs: 2 to 3 s each on 4 vCPUs, summing to 43 s.", "Our DFT code, r²SCAN single point, 6 runs (120 atoms, 1 k-point): from 38 s to 1.9 min (both of those: charged cell) on 4 vCPUs (Intel Xeon), summing to 8.1 min.", "Its runs, timed or not, include those on the perfect crystal, and any on an element, but not those behind its hull of competing phases."]}}